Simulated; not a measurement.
{"formula": "C21H15ClO2S", "space_group": "P-1", "property": "effective masses", "method": {"name": "r²SCAN+rVV10 without spin–orbit coupling or phonons, as the bare bands' conductivity masses, averaged over each edge's carriers at 300 K", "program": "The DFT code and BoltzTraP2 26.3.1"}, "notes": ["A carrier's mass is the harmonic mean over directions.", "The distance to the next band is the least at one k-point, among the states within 0.1 eV of the edge.", "A density-of-states mass gives the effective density of states at 300 K, and can lie under the conductivity mass where a band isn't parabolic.", "Values are capped at 50 mₑ. A heavier mass is only rough, and the interpolation's noise can make it far too light.", "The remaining notes are on the crystal's structure and ground state.", "In a crystal of molecules, the gap in r²SCAN+rVV10 was typically 35 to 45% narrower than by G₀W₀ in our tests."], "values": {"electron_mass_mₑ": 8.3, "electron_masses_by_direction_mₑ": {"at 8° from c": 3.5, "at 13° from the normal to the ac plane": 16, "at 4° from the normal to the bc plane": "over 50"}, "electron_density_of_states_mass_mₑ": 7.1, "effective_density_of_conduction_states_at_300_K_per_cm3": 4.8e+20, "conduction_bottom_at": "Γ", "distance_to_the_next_conduction_band_eV": 0.13, "hole_mass_mₑ": 3.2, "hole_masses_by_direction_mₑ": {"at 14° from c": 2.0, "at 13° from the normal to the bc plane": 3.1, "at 10° from the normal to the ac plane": 10}, "hole_density_of_states_mass_mₑ": 3.1, "effective_density_of_valence_states_at_300_K_per_cm3": 1.4e+20, "valence_top_at": "Γ", "distance_to_the_next_valence_band_eV": 0.13}, "structure": {"cell": {"a": 8.199, "b": 10.052, "c": 10.913, "alpha": 67.86, "beta": 75.38, "gamma": 79.21}, "sites": [["C", "2i", -0.0015, 0.4117, 0.3967], ["C", "2i", 0.0604, 0.5571, 0.1184], ["C", "2i", 0.0769, 0.1333, 0.1979], ["C", "2i", 0.0943, 0.0396, 0.1278], ["C", "2i", 0.1013, 0.4816, 0.8146], ["C", "2i", 0.1296, 0.5552, 0.6761], ["C", "2i", 0.1312, 0.0869, 0.3189], ["C", "2i", 0.1595, 0.4509, 0.3285], ["C", "2i", 0.1665, 0.8984, 0.1804], ["C", "2i", 0.1902, 0.5229, 0.1896], ["C", "2i", 0.2045, 0.945, 0.3727], ["C", "2i", 0.2217, 0.8507, 0.3017], ["C", "2i", 0.2641, 0.9041, 0.4975], ["C", "2i", 0.3013, 0.2032, 0.6825], ["C", "2i", 0.3196, 0.7766, 0.5894], ["C", "2i", 0.3256, 0.9617, 0.6556], ["C", "2i", 0.3478, 0.0437, 0.7266], ["C", "2i", 0.3618, 0.8117, 0.6931], ["C", "2i", 0.4149, 0.966, 0.8417], ["C", "2i", 0.4278, 0.7351, 0.8098], ["C", "2i", 0.4544, 0.8163, 0.8797], ["H", "2i", 0.0272, 0.6434, 0.4948], ["H", "2i", 0.0223, 0.244, 0.1584], ["H", "2i", 0.0538, 0.077, 0.0319], ["H", "2i", 0.0857, 0.6145, 0.0104], ["H", "2i", 0.1186, 0.1611, 0.3719], ["H", "2i", 0.1826, 0.8247, 0.1259], ["H", "2i", 0.1644, 0.2282, 0.7124], ["H", "2i", 0.2051, 0.4542, 0.8676], ["H", "2i", 0.262, 0.4279, 0.382], ["H", "2i", 0.2826, 0.7415, 0.338], ["H", "2i", 0.3154, 0.5547, 0.1376], ["H", "2i", 0.3344, 0.2524, 0.5727], ["H", "2i", 0.3654, 0.2537, 0.7273], ["H", "2i", 0.4393, 0.0229, 0.901], ["H", "2i", 0.4598, 0.6196, 0.8416], ["O", "2i", 0.266, 0.0169, 0.5388], ["O", "2i", 0.4583, 0.511, 0.6769], ["S", "2i", 0.3395, 0.5994, 0.5855], ["Cl", "2i", 0.4551, 0.2718, 0.9781]], "relaxed_in": "r²SCAN+rVV10", "starting_structure": "a measured one from the Crystallography Open Database"}, "ground_state": {"method": "r²SCAN+rVV10", "program": "dft", "energy_above_hull_meV_per_atom": 226, "magnetic_order": "none"}, "notes_on_the_results": {"notes": ["Electrons, whose edge lies at Γ: 3.53 mₑ at 8° from c, 15.6 at 13° from the normal to the ac plane and 65 at 4° from the normal to the bc plane, with a harmonic mean of 8.28. Their density-of-states mass, with all bands and valleys, is 7.11 mₑ. At the edge's own wavevector, the next band lies 0.19 eV higher. Among the states within 0.1 eV of the edge, that vertical distance falls to about 0.13 eV."], "on_the_method": {"known_error": "We have no test on crystals of molecules or on bands as narrow as its electrons' and holes', whose masses depend strongly on the functional, and whose real carriers often hop as small polarons."}}, "run_times": {"this_property": ["r²SCAN+rVV10 single point with band energies, 4 runs (80 atoms, 12 k-points): from 15 s (bands at 42 k-points) to 61 s (bands at 320 k-points) on 16 vCPUs (AMD EPYC), summing to 2.9 min.", "BoltzTraP2, band interpolation and Boltzmann transport (80 atoms, 5 bands, 300 irreducible k-points): 3 s on 4 vCPUs (AMD EPYC).", "Together these used 47 vCPU-minutes."]}}